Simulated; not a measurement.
{"formula": "CuMgTi(PO4)3", "space_group": "R3c", "property": "effective masses", "method": {"name": "r²SCAN without spin–orbit coupling or phonons, as the bare bands' conductivity masses, averaged over each edge's carriers at 300 K", "program": "The DFT code and BoltzTraP2 26.3.1"}, "notes": ["A carrier's mass is the harmonic mean over directions.", "The distance to the next band is the least at one k-point, among the states within 0.1 eV of the edge.", "The moments are held in their order, which a real crystal may have lost at 300 K. Another order, even of nearly the same energy, can halve or double a heavy mass.", "Coordinates of k are in the reciprocal axes of the conventional cell.", "The remaining notes are on the crystal's structure and ground state.", "r²SCAN can choose the wrong magnetic order, or give one to a crystal that really has none."], "caution": "Some of these results are doubtful; see the notes after them.", "values": {"electron_mass_mₑ": 13, "electron_masses_by_direction_mₑ": {"in the ab plane": 12, "along c": 18}, "electron_density_of_states_mass_mₑ": 17, "effective_density_of_conduction_states_at_300_K_per_cm3": 1.7e+21, "conduction_bottom_at": "zone-boundary point k = (0, 0.5, 1)", "distance_to_the_next_conduction_band_of_its_spin_eV": 0.0, "hole_mass_mₑ": 2.8, "hole_masses_by_direction_mₑ": {"in the ab plane": 2.0, "along c": 13}, "hole_density_of_states_mass_mₑ": 3.2, "effective_density_of_valence_states_at_300_K_per_cm3": 1.4e+20, "valence_top_at": "Γ", "distance_to_the_next_valence_band_of_its_spin_eV": 0.04}, "structure": {"cell": {"a": 8.506, "c": 20.33}, "sites": [["Cu", "6a", 0, 0, 0.0016], ["Mg", "6a", 0, 0, 0.1414], ["Ti", "6a", 0, 0, 0.2873], ["P", "18b", -0.0014, 0.2933, 0.3953], ["O", "18b", 0.003, 0.2004, 0.4578], ["O", "18b", 0.0175, 0.1816, 0.0687], ["O", "18b", 0.148, 0.4754, 0.0004], ["O", "18b", 0.1693, 0.4829, 0.3854]], "relaxed_in": "r²SCAN", "starting_structure": "a calculated one from the Materials Project"}, "ground_state": {"method": "r²SCAN", "program": "dft", "energy_above_hull_meV_per_atom": 53, "magnetic_order": "antiferromagnetic"}, "notes_on_the_results": {"notes": ["The gap of these bands, 1.07 eV, is well under HSE06's, 2.31, but HSE06 can overstate the gaps of such compounds, so either may be the nearer.", "The remaining notes are on the crystal's structure and ground state.", "Without a U, the gap in r²SCAN of a compound with moments on an open d shell can be several times too narrow."], "on_the_method": {"known_error": "We have no test on magnets or on bands as narrow as its electrons', whose masses depend strongly on the functional, and whose real carriers often hop as small polarons."}}, "run_times": {"this_property": ["r²SCAN single point with band energies, 5 runs (36 atoms, 98 k-points, spin-polarised): from 41 s (bands at 23 k-points) to 4.3 min (bands at 320 k-points) on 16 vCPUs (AMD EPYC), summing to 12 min.", "BoltzTraP2, band interpolation and Boltzmann transport (36 atoms, 14 bands, 212 irreducible k-points): 5 s on 4 vCPUs (AMD EPYC).", "Together these used 3.3 vCPU-hours."]}}